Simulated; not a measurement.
{"series": "A molecule breaks one of a surface atom's bonds (the etchant: HF; the proton's relay: none; the surface: Si(100)-(2×1), with one F on each dimer atom; the site: 1; the bond: to *SiF (a dimer bond); the atom's end groups: F; the atom's bonds to the solid: 3)", "what_changes": "the strain, in %", "about": "These values are gathered from the members' own records, and the series may have further members that aren't given here. A pair of members is compared in the methods that have both. The methods disagree on it if two put it in opposite orders, each by more than any stated margin, and it's otherwise too close to tell if one is within that margin. Signs are counted likewise. A percentage is null where the mean size is within the margin. Agreement between methods doesn't show that they're right.", "quantities": [{"quantity": "the barrier from the lowest earlier minimum on the surface to the saddle, in eV", "methods_and_checks": ["Plane-wave PAW DFT on slabs in VASP 6.6.1, with no zero-point terms. A learned potential proposed the structures, r²SCAN+rVV10 converged them, and any other method is a single point on those. Where 17 saddles from the same search were set against experiments, mostly for small molecules on silicon and metals, r²SCAN+rVV10's energy from the gas was off by 0.38 eV on average (70% of their mean size), and too low in 16. Against seven measured activation energies of eliminations from silanes, halodisilanes and germanes in the gas, r²SCAN+rVV10 with zero-point terms was off by 0.18 eV on average (8%), and missed our mark on the changes between like reactions (0.28 eV off, or about 100% of their mean size). On those molecules ωB97M-V (7%) and CCSD(T) (5%) met our marks. The highest step of one atom's removal didn't predict the measured activation energies of eight whole etches of Si and SiO₂, and missed our mark. Three of those, all by halogens or their atoms, had a stage for which no path to a stable product was found, and the other five were off by 0.8 eV on average (about 80%). These checks, and any counts of repeated searches, are from calculations in our DFT code, another code. The quickest 26 of 28 steps that were searched afresh in both codes had the same sort of outcome, though in one a search found only a part of the path. Their r²SCAN+rVV10 barriers and other energies differed by a mean 0.018 eV (under 2%), and by at most 0.05 eV but for two reaction energies (0.13 and 0.28 eV), whose searches probably found different products. The other 2 weren't compared. RPBE has no dispersion term, so can put a state that dispersion binds, as it does a large adsorbed molecule, far too high. The methods' agreement is therefore also counted without it. A value “on a cluster” is a hybrid's on the slab, corrected to the named method on a cluster that is cut from it, and so isn't independent of that hybrid's."], "members": [{"member": "-2", "r²SCAN+rVV10": 1.56, "HSE06-D3(BJ)": 1.61, "rev-vdW-DF2": 1.45, "RPBE": 1.49, "ωB97M-V on a cluster": 1.63}, {"member": "2", "r²SCAN+rVV10": 1.54, "HSE06-D3(BJ)": 1.58, "rev-vdW-DF2": 1.45, "RPBE": 1.51, "ωB97M-V on a cluster": 1.6}], "agreement": {"margin": 0.03, "all methods but RPBE and ωB97M-V on a cluster": {"on_each_member's_sign": {"agree": 2, "disagree": 0}, "on_each_pair's_order": {"agree": 0, "disagree": 0, "too_close_to_tell": 1}}, "all methods": {"on_each_member's_sign": {"agree": 2, "disagree": 0}, "on_each_pair's_order": {"agree": 0, "disagree": 0, "too_close_to_tell": 1}}, "HSE06-D3(BJ) against r²SCAN+rVV10": {"on_each_member's_sign": {"agree": 2, "disagree": 0}, "on_each_pair's_order": {"agree": 0, "disagree": 0, "too_close_to_tell": 1}, "mean_difference": 0.045, "mean_absolute_difference_as_percent_of_the_mean_size": 2.9, "mean_absolute_difference_in_changes_between_members_as_percent_of_their_mean_size": null}, "rev-vdW-DF2 against r²SCAN+rVV10": {"on_each_member's_sign": {"agree": 2, "disagree": 0}, "on_each_pair's_order": {"agree": 0, "disagree": 0, "too_close_to_tell": 1}, "mean_difference": -0.1, "mean_absolute_difference_as_percent_of_the_mean_size": 6.5, "mean_absolute_difference_in_changes_between_members_as_percent_of_their_mean_size": null}, "RPBE against r²SCAN+rVV10": {"on_each_member's_sign": {"agree": 2, "disagree": 0}, "on_each_pair's_order": {"agree": 0, "disagree": 0, "too_close_to_tell": 1}, "mean_difference": -0.05, "mean_absolute_difference_as_percent_of_the_mean_size": 3.2, "mean_absolute_difference_in_changes_between_members_as_percent_of_their_mean_size": null}, "ωB97M-V on a cluster against r²SCAN+rVV10": {"on_each_member's_sign": {"agree": 2, "disagree": 0}, "on_each_pair's_order": {"agree": 0, "disagree": 0, "too_close_to_tell": 1}, "mean_difference": 0.065, "mean_absolute_difference_as_percent_of_the_mean_size": 4.2, "mean_absolute_difference_in_changes_between_members_as_percent_of_their_mean_size": null}}}, {"quantity": "the largest rise on the whole way from the reactants to the products, any desorption included, in eV", "methods_and_checks": ["Plane-wave PAW DFT on slabs in VASP 6.6.1, with no zero-point terms. A learned potential proposed the structures, r²SCAN+rVV10 converged them, and any other method is a single point on those. Where 17 saddles from the same search were set against experiments, mostly for small molecules on silicon and metals, r²SCAN+rVV10's energy from the gas was off by 0.38 eV on average (70% of their mean size), and too low in 16. Against seven measured activation energies of eliminations from silanes, halodisilanes and germanes in the gas, r²SCAN+rVV10 with zero-point terms was off by 0.18 eV on average (8%), and missed our mark on the changes between like reactions (0.28 eV off, or about 100% of their mean size). On those molecules ωB97M-V (7%) and CCSD(T) (5%) met our marks. The highest step of one atom's removal didn't predict the measured activation energies of eight whole etches of Si and SiO₂, and missed our mark. Three of those, all by halogens or their atoms, had a stage for which no path to a stable product was found, and the other five were off by 0.8 eV on average (about 80%). These checks, and any counts of repeated searches, are from calculations in our DFT code, another code. The quickest 26 of 28 steps that were searched afresh in both codes had the same sort of outcome, though in one a search found only a part of the path. Their r²SCAN+rVV10 barriers and other energies differed by a mean 0.018 eV (under 2%), and by at most 0.05 eV but for two reaction energies (0.13 and 0.28 eV), whose searches probably found different products. The other 2 weren't compared. RPBE has no dispersion term, so can put a state that dispersion binds, as it does a large adsorbed molecule, far too high. The methods' agreement is therefore also counted without it. A value “on a cluster” is a hybrid's on the slab, corrected to the named method on a cluster that is cut from it, and so isn't independent of that hybrid's."], "members": [{"member": "-2", "r²SCAN+rVV10": 1.56, "HSE06-D3(BJ)": 1.61, "rev-vdW-DF2": 1.45, "RPBE": 1.53, "ωB97M-V on a cluster": 1.63}, {"member": "2", "r²SCAN+rVV10": 1.54, "HSE06-D3(BJ)": 1.58, "rev-vdW-DF2": 1.45, "RPBE": 1.51, "ωB97M-V on a cluster": 1.6}], "agreement": {"margin": 0.03, "all methods but RPBE and ωB97M-V on a cluster": {"on_each_member's_sign": {"agree": 2, "disagree": 0}, "on_each_pair's_order": {"agree": 0, "disagree": 0, "too_close_to_tell": 1}}, "all methods": {"on_each_member's_sign": {"agree": 2, "disagree": 0}, "on_each_pair's_order": {"agree": 0, "disagree": 0, "too_close_to_tell": 1}}, "HSE06-D3(BJ) against r²SCAN+rVV10": {"on_each_member's_sign": {"agree": 2, "disagree": 0}, "on_each_pair's_order": {"agree": 0, "disagree": 0, "too_close_to_tell": 1}, "mean_difference": 0.045, "mean_absolute_difference_as_percent_of_the_mean_size": 2.9, "mean_absolute_difference_in_changes_between_members_as_percent_of_their_mean_size": null}, "rev-vdW-DF2 against r²SCAN+rVV10": {"on_each_member's_sign": {"agree": 2, "disagree": 0}, "on_each_pair's_order": {"agree": 0, "disagree": 0, "too_close_to_tell": 1}, "mean_difference": -0.1, "mean_absolute_difference_as_percent_of_the_mean_size": 6.5, "mean_absolute_difference_in_changes_between_members_as_percent_of_their_mean_size": null}, "RPBE against r²SCAN+rVV10": {"on_each_member's_sign": {"agree": 2, "disagree": 0}, "on_each_pair's_order": {"agree": 0, "disagree": 0, "too_close_to_tell": 1}, "mean_difference": -0.03, "mean_absolute_difference_as_percent_of_the_mean_size": 1.9, "mean_absolute_difference_in_changes_between_members_as_percent_of_their_mean_size": null}, "ωB97M-V on a cluster against r²SCAN+rVV10": {"on_each_member's_sign": {"agree": 2, "disagree": 0}, "on_each_pair's_order": {"agree": 0, "disagree": 0, "too_close_to_tell": 1}, "mean_difference": 0.065, "mean_absolute_difference_as_percent_of_the_mean_size": 4.2, "mean_absolute_difference_in_changes_between_members_as_percent_of_their_mean_size": null}}}, {"quantity": "the saddle's energy from the gas, in eV", "methods_and_checks": ["Plane-wave PAW DFT on slabs in VASP 6.6.1, with no zero-point terms. A learned potential proposed the structures, r²SCAN+rVV10 converged them, and any other method is a single point on those. Where 17 saddles from the same search were set against experiments, mostly for small molecules on silicon and metals, r²SCAN+rVV10's energy from the gas was off by 0.38 eV on average (70% of their mean size), and too low in 16. Against seven measured activation energies of eliminations from silanes, halodisilanes and germanes in the gas, r²SCAN+rVV10 with zero-point terms was off by 0.18 eV on average (8%), and missed our mark on the changes between like reactions (0.28 eV off, or about 100% of their mean size). On those molecules ωB97M-V (7%) and CCSD(T) (5%) met our marks. The highest step of one atom's removal didn't predict the measured activation energies of eight whole etches of Si and SiO₂, and missed our mark. Three of those, all by halogens or their atoms, had a stage for which no path to a stable product was found, and the other five were off by 0.8 eV on average (about 80%). These checks, and any counts of repeated searches, are from calculations in our DFT code, another code. The quickest 26 of 28 steps that were searched afresh in both codes had the same sort of outcome, though in one a search found only a part of the path. Their r²SCAN+rVV10 barriers and other energies differed by a mean 0.018 eV (under 2%), and by at most 0.05 eV but for two reaction energies (0.13 and 0.28 eV), whose searches probably found different products. The other 2 weren't compared. RPBE has no dispersion term, so can put a state that dispersion binds, as it does a large adsorbed molecule, far too high. The methods' agreement is therefore also counted without it. A value “on a cluster” is a hybrid's on the slab, corrected to the named method on a cluster that is cut from it, and so isn't independent of that hybrid's."], "members": [{"member": "-2", "r²SCAN+rVV10": 1.13, "HSE06-D3(BJ)": 1.3, "rev-vdW-DF2": 1.11, "RPBE": 1.53, "ωB97M-V on a cluster": 1.3}, {"member": "2", "r²SCAN+rVV10": 1.11, "HSE06-D3(BJ)": 1.25, "rev-vdW-DF2": 1.08, "RPBE": 1.47, "ωB97M-V on a cluster": 1.25}], "agreement": {"margin": 0.03, "all methods but RPBE and ωB97M-V on a cluster": {"on_each_member's_sign": {"agree": 2, "disagree": 0}, "on_each_pair's_order": {"agree": 0, "disagree": 0, "too_close_to_tell": 1}}, "all methods": {"on_each_member's_sign": {"agree": 2, "disagree": 0}, "on_each_pair's_order": {"agree": 0, "disagree": 0, "too_close_to_tell": 1}}, "HSE06-D3(BJ) against r²SCAN+rVV10": {"on_each_member's_sign": {"agree": 2, "disagree": 0}, "on_each_pair's_order": {"agree": 0, "disagree": 0, "too_close_to_tell": 1}, "mean_difference": 0.155, "mean_absolute_difference_as_percent_of_the_mean_size": 13.8, "mean_absolute_difference_in_changes_between_members_as_percent_of_their_mean_size": null}, "rev-vdW-DF2 against r²SCAN+rVV10": {"on_each_member's_sign": {"agree": 2, "disagree": 0}, "on_each_pair's_order": {"agree": 0, "disagree": 0, "too_close_to_tell": 1}, "mean_difference": -0.025, "mean_absolute_difference_as_percent_of_the_mean_size": 2.2, "mean_absolute_difference_in_changes_between_members_as_percent_of_their_mean_size": null}, "RPBE against r²SCAN+rVV10": {"on_each_member's_sign": {"agree": 2, "disagree": 0}, "on_each_pair's_order": {"agree": 0, "disagree": 0, "too_close_to_tell": 1}, "mean_difference": 0.38, "mean_absolute_difference_as_percent_of_the_mean_size": 33.9, "mean_absolute_difference_in_changes_between_members_as_percent_of_their_mean_size": null}, "ωB97M-V on a cluster against r²SCAN+rVV10": {"on_each_member's_sign": {"agree": 2, "disagree": 0}, "on_each_pair's_order": {"agree": 0, "disagree": 0, "too_close_to_tell": 1}, "mean_difference": 0.155, "mean_absolute_difference_as_percent_of_the_mean_size": 13.8, "mean_absolute_difference_in_changes_between_members_as_percent_of_their_mean_size": null}}}, {"quantity": "the adsorption energy, in eV", "methods_and_checks": ["Plane-wave PAW DFT on slabs in VASP 6.6.1, with no zero-point terms. A learned potential proposed the structures, r²SCAN+rVV10 converged them, and any other method is a single point on those. Where 17 saddles from the same search were set against experiments, mostly for small molecules on silicon and metals, r²SCAN+rVV10's energy from the gas was off by 0.38 eV on average (70% of their mean size), and too low in 16. Against seven measured activation energies of eliminations from silanes, halodisilanes and germanes in the gas, r²SCAN+rVV10 with zero-point terms was off by 0.18 eV on average (8%), and missed our mark on the changes between like reactions (0.28 eV off, or about 100% of their mean size). On those molecules ωB97M-V (7%) and CCSD(T) (5%) met our marks. The highest step of one atom's removal didn't predict the measured activation energies of eight whole etches of Si and SiO₂, and missed our mark. Three of those, all by halogens or their atoms, had a stage for which no path to a stable product was found, and the other five were off by 0.8 eV on average (about 80%). These checks, and any counts of repeated searches, are from calculations in our DFT code, another code. The quickest 26 of 28 steps that were searched afresh in both codes had the same sort of outcome, though in one a search found only a part of the path. Their r²SCAN+rVV10 barriers and other energies differed by a mean 0.018 eV (under 2%), and by at most 0.05 eV but for two reaction energies (0.13 and 0.28 eV), whose searches probably found different products. The other 2 weren't compared. RPBE has no dispersion term, so can put a state that dispersion binds, as it does a large adsorbed molecule, far too high. The methods' agreement is therefore also counted without it. A value “on a cluster” is a hybrid's on the slab, corrected to the named method on a cluster that is cut from it, and so isn't independent of that hybrid's."], "members": [{"member": "-2", "r²SCAN+rVV10": -0.42, "HSE06-D3(BJ)": -0.31, "rev-vdW-DF2": -0.34, "RPBE": 0.03, "ωB97M-V on a cluster": -0.33}, {"member": "2", "r²SCAN+rVV10": -0.43, "HSE06-D3(BJ)": -0.33, "rev-vdW-DF2": -0.37, "RPBE": -0.04, "ωB97M-V on a cluster": -0.35}], "agreement": {"margin": 0.03, "all methods but RPBE and ωB97M-V on a cluster": {"on_each_member's_sign": {"agree": 2, "disagree": 0}, "on_each_pair's_order": {"agree": 0, "disagree": 0, "too_close_to_tell": 1}}, "all methods": {"on_each_member's_sign": {"agree": 1, "disagree": 0, "too_close_to_tell": 1}, "on_each_pair's_order": {"agree": 0, "disagree": 0, "too_close_to_tell": 1}}, "HSE06-D3(BJ) against r²SCAN+rVV10": {"on_each_member's_sign": {"agree": 2, "disagree": 0}, "on_each_pair's_order": {"agree": 0, "disagree": 0, "too_close_to_tell": 1}, "mean_difference": 0.105, "mean_absolute_difference_as_percent_of_the_mean_size": 24.7, "mean_absolute_difference_in_changes_between_members_as_percent_of_their_mean_size": null}, "rev-vdW-DF2 against r²SCAN+rVV10": {"on_each_member's_sign": {"agree": 2, "disagree": 0}, "on_each_pair's_order": {"agree": 0, "disagree": 0, "too_close_to_tell": 1}, "mean_difference": 0.07, "mean_absolute_difference_as_percent_of_the_mean_size": 16.5, "mean_absolute_difference_in_changes_between_members_as_percent_of_their_mean_size": null}, "RPBE against r²SCAN+rVV10": {"on_each_member's_sign": {"agree": 1, "disagree": 0, "too_close_to_tell": 1}, "on_each_pair's_order": {"agree": 0, "disagree": 0, "too_close_to_tell": 1}, "mean_difference": 0.42, "mean_absolute_difference_as_percent_of_the_mean_size": 98.8, "mean_absolute_difference_in_changes_between_members_as_percent_of_their_mean_size": null}, "ωB97M-V on a cluster against r²SCAN+rVV10": {"on_each_member's_sign": {"agree": 2, "disagree": 0}, "on_each_pair's_order": {"agree": 0, "disagree": 0, "too_close_to_tell": 1}, "mean_difference": 0.085, "mean_absolute_difference_as_percent_of_the_mean_size": 20.0, "mean_absolute_difference_in_changes_between_members_as_percent_of_their_mean_size": null}}}, {"quantity": "the reaction energy, in eV", "methods_and_checks": ["Plane-wave PAW DFT on slabs in VASP 6.6.1, with no zero-point terms. A learned potential proposed the structures, r²SCAN+rVV10 converged them, and any other method is a single point on those. Where 17 saddles from the same search were set against experiments, mostly for small molecules on silicon and metals, r²SCAN+rVV10's energy from the gas was off by 0.38 eV on average (70% of their mean size), and too low in 16. Against seven measured activation energies of eliminations from silanes, halodisilanes and germanes in the gas, r²SCAN+rVV10 with zero-point terms was off by 0.18 eV on average (8%), and missed our mark on the changes between like reactions (0.28 eV off, or about 100% of their mean size). On those molecules ωB97M-V (7%) and CCSD(T) (5%) met our marks. The highest step of one atom's removal didn't predict the measured activation energies of eight whole etches of Si and SiO₂, and missed our mark. Three of those, all by halogens or their atoms, had a stage for which no path to a stable product was found, and the other five were off by 0.8 eV on average (about 80%). These checks, and any counts of repeated searches, are from calculations in our DFT code, another code. The quickest 26 of 28 steps that were searched afresh in both codes had the same sort of outcome, though in one a search found only a part of the path. Their r²SCAN+rVV10 barriers and other energies differed by a mean 0.018 eV (under 2%), and by at most 0.05 eV but for two reaction energies (0.13 and 0.28 eV), whose searches probably found different products. The other 2 weren't compared. RPBE has no dispersion term, so can put a state that dispersion binds, as it does a large adsorbed molecule, far too high. The methods' agreement is therefore also counted without it. A value “on a cluster” is a hybrid's on the slab, corrected to the named method on a cluster that is cut from it, and so isn't independent of that hybrid's."], "members": [{"member": "-2", "r²SCAN+rVV10": -1.59, "HSE06-D3(BJ)": -1.3, "rev-vdW-DF2": -1.35, "RPBE": -0.78, "ωB97M-V on a cluster": -1.54}, {"member": "2", "r²SCAN+rVV10": -1.77, "HSE06-D3(BJ)": -1.5, "rev-vdW-DF2": -1.55, "RPBE": -1.05, "ωB97M-V on a cluster": -1.74}], "agreement": {"margin": 0.03, "all methods but RPBE and ωB97M-V on a cluster": {"on_each_member's_sign": {"agree": 2, "disagree": 0}, "on_each_pair's_order": {"agree": 1, "disagree": 0}}, "all methods": {"on_each_member's_sign": {"agree": 2, "disagree": 0}, "on_each_pair's_order": {"agree": 1, "disagree": 0}}, "HSE06-D3(BJ) against r²SCAN+rVV10": {"on_each_member's_sign": {"agree": 2, "disagree": 0}, "on_each_pair's_order": {"agree": 1, "disagree": 0}, "mean_difference": 0.28, "mean_absolute_difference_as_percent_of_the_mean_size": 16.7, "mean_absolute_difference_in_changes_between_members_as_percent_of_their_mean_size": 11.1}, "rev-vdW-DF2 against r²SCAN+rVV10": {"on_each_member's_sign": {"agree": 2, "disagree": 0}, "on_each_pair's_order": {"agree": 1, "disagree": 0}, "mean_difference": 0.23, "mean_absolute_difference_as_percent_of_the_mean_size": 13.7, "mean_absolute_difference_in_changes_between_members_as_percent_of_their_mean_size": 11.1}, "RPBE against r²SCAN+rVV10": {"on_each_member's_sign": {"agree": 2, "disagree": 0}, "on_each_pair's_order": {"agree": 1, "disagree": 0}, "mean_difference": 0.765, "mean_absolute_difference_as_percent_of_the_mean_size": 45.5, "mean_absolute_difference_in_changes_between_members_as_percent_of_their_mean_size": 50.0}, "ωB97M-V on a cluster against r²SCAN+rVV10": {"on_each_member's_sign": {"agree": 2, "disagree": 0}, "on_each_pair's_order": {"agree": 1, "disagree": 0}, "mean_difference": 0.04, "mean_absolute_difference_as_percent_of_the_mean_size": 2.4, "mean_absolute_difference_in_changes_between_members_as_percent_of_their_mean_size": 11.1}}}]}